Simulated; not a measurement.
{"fragment": "SiCl4", "formula": "SiCl4", "covered_by": "(EtCp)*, 3 in the cell, or 1.9 a nm²", "abbreviations": {"EtCp": "ethylcyclopentadienyl, C7H9"}, "face": "NiSi(111)", "about": "Part of a network of reactions for the thermal atomic layer deposition of NiSi on itself. The slab was cut from the crystal at rev-vdW-DF2's lattice (a = 5.156, b = 3.364, c = 5.600 Å), and is 8.2 Å thick, with its lowest 57% of atoms held and Ni and Si outermost. In rev-vdW-DF2 it had the lowest surface energy, by only 1 to 3%, of 39 endings of 9 low-index faces that aren't polar, each in its smallest cell, at chemical potentials midway between those of the film's equilibria with its two neighbouring solids. In rev-vdW-DF2's tests of this slab with Cl, CO and an adatom, a finer k-mesh than the energies' moved an energy of adsorption by up to 0.01 eV (0.8%), a wider cell (where the site was the same) by 0.009 eV (0.7%), and more held layers by 0.03 eV (2.3%), where the percentages are of those energies' mean size.", "method": "Plane-wave PAW DFT in our DFT code. rev-vdW-DF2 made the structures and vibrations, from starts that learned potentials proposed, and r²SCAN+rVV10, optB88-vdW and RPBE are single points on those structures. optB88-vdW is close kin to rev-vdW-DF2, so their agreement shows little. RPBE has no dispersion, so it binds large fragments too weakly, to the slab and to each other. A star marks what is adsorbed. Energies are electronic, with no zero-point energy unless they say so. PET-MAD ran with D3 dispersion. The slab is Ni56Si64, with its lowest 68 atoms held, in a cell of 1.54 nm² by 27.5 Å, with a dipole correction. Its k-mesh is 2×2 shifted for structures and 3×3 shifted for energies, which are extrapolated from a Gaussian smearing of 0.2 eV. Each energy had a search for lower electronic states. rev-vdW-DF2's also tested for a magnet, and the other methods have spin only where it found one. In a bond or a structure the slab's atoms are marked (s) and the layer's (l), and z is from the slab's highest atom under the layer alone. Atoms count as bonded within 1.22 times the sum of their covalent radii plus 0.1 Å, and hollows of different stacking aren't told apart. Wavenumbers are with the slab held still, so by the reduced mass the stretch of a bond to one of its atoms is too low, by up to about half where that atom is much the lighter. The layer is held still too, so the stretch of a heavy atom's bond to one of its light atoms can be several times too low. The layer's copies are spectators, and whatever the equation names is added to them. Every structure has that same count, which stay whole on the slab but are arranged anew, and its energy is taken against the layer alone, as its own search arranged it, which needn't be the lowest way. What is added can squeeze the spectators into the rest of a small cell, which can cost more than on a wide face at this coverage. Only a metal atom that is added, bare or in a complex, may bond to spectators, and not if one of its ligands is their like. Any other bond to one counts as another species, and so as another step. Whether such a layer would form, or last at a process's temperature, isn't tested here.", "the_layer_alone_in_rev-vdW-DF2": {"copies_by_their_bonds": {"C to 1 Si (×3)": 3}}, "known_errors": ["Against 9 binding energies of H, O and small molecules on Ru, Rh and Ir, derived from measurements, the mean absolute error was 0.33 eV (29% of the mean size) in rev-vdW-DF2, 0.49 (43%) in r²SCAN+rVV10, 0.33 (29%) in optB88-vdW and 0.29 (25%) in RPBE. In rev-vdW-DF2, all of them were too strong. RPBE's error is mostly that of NH₃ and two alkanes, which it binds too weakly or not at all. In rev-vdW-DF2, 7 differences between them of over 0.2 eV (0.61 on average) were 25% off, and 100% had the right sign. So rev-vdW-DF2 missed our pass mark (0.2 eV and 25%, with differences under 50% off and 85% right in sign). Trends between faces are barely tested. No measured case had a halogen, a precursor or a large ligand, or was on Mo or a compound.", "That check is of clean faces. Among spectators only two values were checked, water's binding among O on Ru and CO's barrier to burning among O on Rh (with 0.44 of a layer, against the measured 0.5), and the mean absolute error was 0.18 eV (20% of the mean size) in rev-vdW-DF2, 0.33 (37%) in r²SCAN+rVV10, 0.18 (21%) in optB88-vdW and 0.27 (30%) in RPBE. These are too few for a pass.", "A lower arrangement may exist. A fragment that is no step's reactant has seldom had such a start.", "Of 161 random states and tops on covered faces, a search twice as long from another seed found one lower by over 0.1 eV for 29 (18%), by 1.12 eV at most, and only a higher one for 25. It found one for 1 of the 2 that had none.", "In 14 random cases with no spin in the narrower cells, VASP's r²SCAN+rVV10 gave the saddles' heights over their two ends within 0.008 eV of this program's on average (1.0% of their mean size), and 0.04 eV at worst."], "search": "The learned potential PET-MAD relaxed 56 starts, and then 32 changes to the lowest. The starts brought the free molecule down onto the layer or into a hole in it, or took its poses from the clean face, so a lower form may lie behind a barrier. Another learned potential relaxed the lowest again. DFT relaxed 4 of the proposed structures.", "reaction": "SiCl4(g) → SiCl4*", "its_energy_eV": {"covered": {"rev-vdW-DF2": -0.46, "r²SCAN+rVV10": -0.47, "optB88-vdW": -0.62, "RPBE": 0.2, "range": "0.82 eV, 187% of their mean size (0.16 eV without RPBE)", "signs": "differ, but only by RPBE's"}, "clean": {"rev-vdW-DF2": -0.41, "r²SCAN+rVV10": -0.44, "optB88-vdW": -0.52, "RPBE": 0.24}}, "rise_from_the_clean_face_eV": {"rev-vdW-DF2": -0.05, "r²SCAN+rVV10": -0.03, "optB88-vdW": -0.11, "RPBE": -0.04, "range": "0.08 eV, of values near zero (0.08 eV without RPBE)", "signs": "too near zero to tell"}, "in_rev-vdW-DF2": {"bonded": "it lies clear of the slab", "bonded_on_the_clean_face": "no bond to the slab", "bonds_to_the_slab_Å": "none, and the nearest contact is 3.73 Å", "own_bonds_Å": {"Cl1–Si2": 2.04, "Si2–Cl3": 2.04, "Si2–Cl4": 2.04, "Si2–Cl5": 2.04}, "bader_charge_e": -0.03, "bader_charges_e": {"Cl1": -0.72, "Si2": 2.85, "Cl3": -0.73, "Cl4": -0.72, "Cl5": -0.72}, "work_function_eV": {"the_layer_alone": 3.83, "with_it": 3.88}, "wavenumbers_cm-1": "14 17 21 31 34 37 139 140 206 207 207 389 577 581 589", "to_the_nearest_spectators_Å": ["Cl1–H(l) 2.96", "Cl3–H(l) 2.96", "Cl4–H(l) 3.08"], "structure_Å": "Cl1 0.00 0.00 5.07; Si2 -0.39 2.00 4.98; Cl3 -1.41 2.43 3.27; Cl4 1.38 3.02 5.00; Cl5 -1.50 2.55 6.60; H(l) -0.74 -0.73 2.31; H(l) 1.02 1.25 2.04; H(l) 1.25 5.13 2.76"}, "notes": ["Some of the clean face's values are from a cell of another width."], "run_times": ["a search for a fragment's layers with the learned potential PET-MAD (200 atoms): 2,948 s on 16 vCPUs (AMD EPYC).", "anneals by molecular dynamics, and relaxations with a learned potential, and not DFT (168 atoms): 89 s on one shared H100.", "relaxations with a learned potential, and not DFT, 2 runs (168 to 173 atoms): 2 to 3 s each on one shared H100.", "rev-vdW-DF2 relaxation of a slab in our DFT code, 8 runs (168 to 173 atoms): 301 to 651 s each on 16 vCPUs (AMD EPYC).", "rev-vdW-DF2 single point on a slab in our DFT code, with a search for lower electronic states, 3 runs (168 to 173 atoms): 46 to 877 s each on 16 vCPUs (AMD EPYC).", "a search for a fragment's poses with the learned potential PET-MAD (125 atoms): 670 s on 16 vCPUs (AMD EPYC).", "a search for a fragment's poses among spectators with the learned potential PET-MAD (173 atoms): 530 s on 16 vCPUs (AMD EPYC).", "r²SCAN+rVV10 single point on a slab in our DFT code, with a search for lower electronic states, 2 runs (168 to 173 atoms): 272 to 475 s each on 16 vCPUs (AMD EPYC).", "optB88-vdW single point on a slab in our DFT code, with a search for lower electronic states, 2 runs (168 to 173 atoms): 101 to 131 s each on 16 vCPUs (AMD EPYC).", "RPBE single point on a slab in our DFT code, with a search for lower electronic states, 2 runs (168 to 173 atoms): 120 to 170 s each on 16 vCPUs (AMD EPYC, Intel Xeon).", "rev-vdW-DF2 force constants of an adsorbate by finite differences in our DFT code (173 atoms): 1,497 s on 16 vCPUs (AMD EPYC)."]}